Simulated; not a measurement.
{"formula": "La5Te7", "space_group": "C2/m", "property": "orbital make-up of the electronic states", "method": {"name": "r²SCAN+rVV10, with Löwdin's projections of the states", "program": "our DFT code", "known_error": "In our tests on 61 crystals, our DFT code and VASP agreed within 0.05 eV on a centre and 1 point on a share nine times in ten, but another choice of orbitals often changes a share by 10 to 60% of itself, and typically moves a centre by 0.1 eV, or by 0.3 for an early metal's d and 0.7 for a metal's p."}, "notes": ["Our DFT code projects the states on free atoms' orbitals, made orthogonal by Löwdin's method, and our own script averages over energy, so counts and shares are approximate.", "A shell's centre is the mean energy of the middle 80% of its filled states, over all its element's atoms, and its marks are the means around their 10% and 90% points. Its count includes its share of the bonds, so a formally empty shell has one too.", "Energies are from the Fermi level, and states are counted down to −12 eV, or −17 for La 5d, Te 5s and Te 5p. A shell may have gaps between its marks, so its centre is a mean and needn't be a level. Weight in a distant band can pull a mark far out, and the centre too.", "Densities of states are of both spins, and are converged to about 5%, except beside narrow peaks and in dips. Those at the Fermi level are averaged over about 0.1 eV, so beside a steep edge they take in its tail.", "The rest of the states lies in shells that aren't named, such as most elements' outer s, or in no orbital, as between the atoms. Most metals' empty p shells aren't projected on, so their neighbours' counts and shares take in part of that weight.", "The d shell of La is wide enough to take in part of the neighbours' states, so its weight in the filled states and at the Fermi level can be too high.", "The f shell of La is empty in the free atom, so its count is mixed in from other states, and its weight in the filled states and at the Fermi level depends much on the projection.", "These states are calculated without spin–orbit coupling, which would split Te 5p."], "values": {"filled_shells": {"La 5d": {"electrons_per_atom": 1.9, "centre_eV": null, "lower_mark_eV": null, "upper_mark_eV": -1.5}, "La 4f": {"electrons_per_atom": 0.2, "centre_eV": -2.57, "lower_mark_eV": -4.7, "upper_mark_eV": -1.1}, "Te 5s": {"electrons_per_atom": 1.7, "centre_eV": -11.58, "lower_mark_eV": -11.9, "upper_mark_eV": -11.3}, "Te 5p": {"electrons_per_atom": 4.5, "centre_eV": -3.23, "lower_mark_eV": -4.4, "upper_mark_eV": -2.1}}, "states_at_the_fermi_level_per_eV_per_atom": 0.17, "mean_states_per_eV_per_atom_in_ranges_from_the_fermi_level": {"−1.5 to 0 eV": 0.057, "−0.3 to 0 eV": 0.17, "0 to 0.3 eV": 0.31, "0 to 1.5 eV": 3.3}, "shares_at_the_fermi_level_percent": {"La 5d": 75, "La 4f": 13, "Te 5p": 7, "the rest": 5}, "states_at_the_fermi_level_per_eV_per_atom_of_its_element": {"La 5d": 0.32, "La 4f": 0.055, "Te 5s": 0.001, "Te 5p": 0.02}}, "structure": {"cell": {"a": 15.017, "b": 4.448, "c": 13.577, "beta": 104.89}, "sites": [["La", "2a", 0, 0, 0], ["La", "4i", 0.1149, 0, 0.4235], ["La", "4i", 0.3008, 0, 0.1893], ["Te", "2d", 0, 0.5, 0.5], ["Te", "4i", 0.0393, 0, 0.7835], ["Te", "4i", 0.2599, 0, 0.6516], ["Te", "4i", 0.3394, 0, 0.9505]], "relaxed_in": "r²SCAN+rVV10", "starting_structure": "a calculated one from the Alexandria database"}, "ground_state": {"method": "r²SCAN+rVV10", "program": "our DFT code", "energy_above_hull_meV_per_atom": 42, "magnetic_order": "none"}, "notes_on_the_results": {"notes": ["Part of La 5d lies far down, among the s bands, which pull its lower mark down to −9.4 eV, and can pull its centre too, which comes out at −3.71 eV, so neither is given as a value.", "Within 1.5 eV of the Fermi level the density of states, per eV and atom and averaged over about 0.1 eV, is highest (9.65) at +1.45 eV. Unaveraged, it is under 0.002, as in a gap or a very light band, from about −1.43 to −0.78 eV."]}, "run_times": {"this_property": ["Our DFT code, r²SCAN+rVV10 single point with density of states (12 atoms, 192 k-points, 1,280-point k-mesh for the density of states): 95 s on 16 vCPUs (AMD EPYC)."]}}